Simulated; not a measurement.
{"material": "amorphous Mo₆₀B₄₀", "nominal_atomic_percent": {"B": 40.0, "Mo": 60.0}, "how_its_cells_were_made": "The learned potential PET-MAD-S 1.6 cooled 6 melts of about 100 atoms (starting temperature 3600 to 3900 K) at 98 to 110 K/ps, with its pressure corrected to DFT's, to 45% of their starting temperature, and then to 300 K in a few ps. VASP, in r²SCAN at one k-point, without spin, then relaxed each glass's atoms and volume at 0 K. So fast a quench leaves more disorder than a real glass has, and the composition may really crystallise or unmix.", "cell": "Number 1 of 6. One cell's values scatter about the glass's.", "atoms_in_the_cell": {"B": 40, "Mo": 60}, "structure": {"method": "A learned potential's quench, relaxed in r²SCAN by VASP.", "cubic_cell_side_angstrom": 10.61, "positions_angstrom": {"B": [[6.62, 7.15, 3.36], [4.76, 4.68, 8.73], [5.76, 1.82, 0.82], [3.83, 1.11, 7.14], [3.8, 4.2, 10.26], [9.88, 6.93, 0.93], [4.32, 4.64, 1.49], [8.93, 9.84, 2.7], [2.02, 3.17, 10.01], [9.76, 2.52, 4.66], [1.31, 10.01, 3.82], [9.08, 5.69, 4.87], [3.13, 4.86, 4.62], [2.51, 1.06, 10.54], [8.05, 4.18, 8.94], [6.66, 8.25, 7.82], [2.14, 1.38, 7.45], [3.34, 1.94, 3.81], [8.98, 5.71, 8.48], [6.63, 0.83, 7.23], [6.77, 1.99, 3.84], [2.0, 7.44, 8.06], [0.75, 4.02, 7.12], [4.91, 9.95, 4.55], [9.76, 2.05, 10.42], [2.68, 7.21, 9.76], [9.38, 10.36, 8.65], [1.65, 2.95, 8.16], [8.0, 6.12, 3.3], [3.86, 8.53, 9.96], [10.21, 8.45, 0.26], [6.45, 3.37, 5.35], [0.22, 0.15, 2.42], [5.17, 0.76, 8.38], [6.01, 1.62, 9.7], [10.55, 6.61, 4.8], [2.7, 8.69, 6.78], [10.3, 5.26, 0.54], [10.34, 3.33, 2.94], [6.75, 2.67, 2.1]], "Mo": [[3.09, 7.86, 1.45], [0.44, 9.13, 7.86], [10.45, 3.98, 9.3], [7.09, 10.25, 4.15], [3.13, 8.64, 4.24], [2.66, 0.04, 2.24], [7.15, 10.61, 1.29], [6.49, 5.26, 2.02], [8.18, 5.81, 10.56], [8.87, 4.16, 6.75], [6.68, 5.95, 8.21], [8.75, 8.11, 9.14], [3.0, 10.18, 8.52], [2.16, 3.84, 2.95], [7.98, 1.72, 5.72], [8.13, 3.84, 3.76], [5.93, 7.84, 5.52], [7.08, 10.23, 9.13], [4.58, 0.02, 0.03], [6.13, 8.25, 10.23], [2.65, 3.08, 5.96], [6.35, 3.14, 7.66], [0.05, 1.9, 6.66], [0.5, 6.82, 9.71], [4.61, 6.23, 10.51], [4.97, 3.63, 3.62], [1.97, 5.09, 0.66], [10.01, 5.65, 2.68], [0.41, 4.37, 4.94], [8.41, 1.84, 8.72], [8.04, 8.0, 1.68], [4.65, 4.8, 6.37], [0.65, 1.08, 9.13], [8.76, 3.51, 1.01], [8.53, 7.18, 6.68], [6.82, 5.58, 5.11], [6.12, 3.75, 10.35], [5.12, 9.79, 6.8], [0.25, 8.5, 2.44], [0.82, 2.11, 1.15], [0.22, 6.13, 7.22], [9.94, 10.44, 4.67], [4.32, 7.39, 7.97], [0.7, 8.49, 5.46], [8.26, 9.84, 6.72], [5.13, 1.56, 5.46], [5.1, 0.93, 2.77], [9.5, 10.45, 0.38], [1.84, 6.46, 3.38], [2.58, 6.52, 5.99], [1.06, 1.7, 3.92], [2.55, 5.09, 8.48], [3.81, 2.47, 8.83], [1.63, 9.51, 0.06], [2.61, 0.25, 5.52], [8.7, 7.98, 4.26], [4.46, 6.31, 3.53], [5.29, 8.75, 2.49], [3.65, 2.55, 1.15], [8.92, 1.49, 2.82]]}}, "density": {"method": "The volume that VASP's r²SCAN gave after the learned potential's quench.", "known_error": "Against 31 measured amorphous metals it was 3% high on average, and its root-mean-square error in a change was 9%.", "g_per_cm3": 8.6}, "resistivity": {"method": "Calculated by the Kubo–Greenwood formula, in r²SCAN without spin, by our plane-wave PAW DFT code, at 500 eV on a shifted 3×3×3 mesh. The formula's delta function is broadened to a half-width of 0.1 eV at 1/e of its height. The conductivity is averaged over the axes. The structure is VASP's relaxed one, with no thermal motion, so the temperature enters only by the Fermi function. Spin–orbit coupling, localisation beyond the cell, and a real sample's impurities, voids and surfaces are left out.", "known_error": "It narrowly missed our bar on 93 measured amorphous metals with under 40% of Mn, Fe and Co. It was about 10% low on average, and the root-mean-square error of the logarithm was 26% (32% among films), against 53% for one constant. By a split made afterwards, the 71 that are based on transition metals give 21% against 28%, with 83% of clearly different pairs in the right order, where our bar is 85%. All ten that measure over 300 µΩ cm came out at 0.4 to 0.7 of that. Only one of the 93 held nitrogen, and none was a boride or phosphide of an early transition metal.", "at_300_k_microohm_cm": 143.0, "at_other_broadenings_microohm_cm": {"0.05 eV": 149.0, "0.2 eV": 140.0, "0.4 eV": 138.0}, "notes_on_the_results": {"cautions": ["Among the checked alloys that were calculated at 100 to 200 µΩ cm, one constant did as well as this method (22%), so a small difference from another such alloy may not be real."]}}, "density_of_states": {"method": "Our sums over the same levels, in r²SCAN without spin, by our plane-wave PAW DFT code, each broadened by exp(−x²/s²) with s = 0.15 eV, and counting both spins.", "known_error": "It wasn't checked against measurements. A measured Sommerfeld coefficient is larger than the bare one, by the electrons' coupling to vibrations and spins.", "at_the_fermi_level_per_ev_and_atom": 0.49}, "run_times": ["r²SCAN ground state and Kubo–Greenwood sums in our DFT code (100 atoms): 130 s on 16 vCPUs (AMD EPYC)."]}